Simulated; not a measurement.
{"formula": "Ag2HgSnTe2Se2", "space_group": "C2", "property": "Seebeck coefficient against doping and temperature", "of": {"carriers": "electrons"}, "method": {"name": "Boltzmann equation at a constant relaxation time, on r²SCAN's bands with spin–orbit coupling and without rVV10", "program": "The DFT code and BoltzTraP2 26.3.1", "known_error": "In our tests on six undoped semimetals at 300 K, it had the wrong sign in four, and missed the measured coefficients by 9 to 177 μV/K. In later tests with the DFT code on ScAs and WSi₂, whose bands overlap by over 1 eV, it had the right signs, and missed their small coefficients by up to 7 μV/K. In our tests on 18 doped crystals with gaps under 1 eV in r²SCAN, it missed 76 measured coefficients by 24 μV/K in the median, and nine in ten by under 100."}, "notes": ["BoltzTraP2 interpolated the bands from 478 k-points that symmetry leaves distinct, and misses further points near the edges by about 2 meV.", "The undoped values hang on the gap, and the coefficient above all on the assumption that electrons and holes have the same relaxation time.", "Each mass is that of one parabolic band with as many electrons and the same conductivity or Seebeck coefficient. Those are of the electrons alone, and count the undoped crystal's own among them.", "The values without an axis are for grains of all orientations side by side. In so low a symmetry the axes are the conductivity's principal ones, which are found anew at each doping and temperature.", "While one sign of carrier conducts, the coefficient depends on how the relaxation time changes with energy, and not on its length. The second set of values has scattering in proportion to the density of states, which in doped crystals missed measurements by more, nearly always falling short, and sometimes had the wrong sign.", "Doping only moves the Fermi level in the static crystal's bands, which is crude at 10²¹ per cm³. Phonon drag and polarons are left out, and whether the crystal can be so doped or so heated isn't calculated.", "The remaining notes are on the crystal's structure and ground state.", "r²SCAN+rVV10 puts Cu's and Ag's filled d levels too high, so such a compound's gap is typically 0.6 to 1.1 eV too narrow, and can close.", "With spin–orbit coupling a gap in r²SCAN+rVV10 is usually too narrow, so it needn't be nearer the real one than the gap without."], "caution": "Some of these results are doubtful; see the notes after them.", "structure": {"cell": {"a": 13.912, "b": 6.209, "c": 6.188, "beta": 115.49}, "sites": [["Ag", "4c", 0.248, 0, 0.2865], ["Hg", "2a", 0, 0.5561, 0], ["Sn", "2b", 0, 0.0571, 0.5], ["Te", "4c", 0.1367, 0.7865, 0.861], ["Se", "4c", 0.1193, 0.2726, 0.3583]], "relaxed_in": "r²SCAN+rVV10", "starting_structure": "a calculated one from the Open Quantum Materials Database"}, "values": {"net_doping_per_cm3": [1e+18, 1e+19, 1e+20, 1e+21], "seebeck_coefficient_microvolt_per_K": {"300 K": [-124, -64, -56, null], "600 K": [-94, -129, -103, null], "900 K": [-95, -128, -142, null]}, "seebeck_coefficient_with_scattering_by_density_of_states_microvolt_per_K": {"300 K": [-84, -12, -3, null], "600 K": [-73, -34, 13, null], "900 K": [-58, -44, 8, null]}, "seebeck_coefficient_by_axis_microvolt_per_K": {"best conducting": {"300 K": [-123, -62, -60, null], "600 K": [-90, -125, -110, null], "900 K": [-89, -123, -151, null]}, "second": {"300 K": [-114, -62, -57, null], "600 K": [-77, -118, -103, null], "900 K": [-74, -156, -142, null]}, "third": {"300 K": [-139, -71, -51, null], "600 K": [-117, -144, -94, null], "900 K": [-124, -105, -128, null]}}, "conductivity_over_relaxation_time_1e18_per_ohm_m_s": {"300 K": [0.39, 2.1, 12, null], "600 K": [1.2, 2.0, 11, null], "900 K": [2.6, 3.1, 10, null]}, "conductivity_over_relaxation_time_by_axis_1e18_per_ohm_m_s": {"best conducting": {"300 K": [0.45, 2.2, 13, null], "600 K": [1.2, 2.1, 12, null], "900 K": [2.8, 3.2, 12, null]}, "second": {"300 K": [0.42, 2.1, 12, null], "600 K": [1.2, 2.0, 11, null], "900 K": [2.6, 3.1, 11, null]}, "third": {"300 K": [0.31, 1.9, 10, null], "600 K": [1.0, 1.9, 9.7, null], "900 K": [2.6, 2.9, 9.0, null]}}, "undoped_seebeck_coefficient_microvolt_per_K": {"300 K": -96, "600 K": -83, "900 K": -91}, "undoped_seebeck_coefficient_with_scattering_by_density_of_states_microvolt_per_K": {"300 K": -113, "600 K": -78, "900 K": -59}, "undoped_seebeck_coefficient_by_axis_microvolt_per_K": {"best conducting": {"300 K": -106, "600 K": -80, "900 K": -84}, "second": {"300 K": -72, "600 K": -65, "900 K": -67}, "third": {"300 K": -114, "600 K": -107, "900 K": -122}}, "undoped_conductivity_over_relaxation_time_1e18_per_ohm_m_s": {"300 K": 0.26, "600 K": 1.1, "900 K": 2.6}, "undoped_conductivity_over_relaxation_time_by_axis_1e18_per_ohm_m_s": {"best conducting": {"300 K": 0.3, "600 K": 1.2, "900 K": 2.7}, "second": {"300 K": 0.29, "600 K": 1.2, "900 K": 2.5}, "third": {"300 K": 0.2, "600 K": 0.98, "900 K": 2.5}}, "undoped_carriers_of_each_sign_per_cm3": {"300 K": 7.4e+17, "600 K": 4.5e+18, "900 K": 1.5e+19}, "fermi_level_above_the_conduction_band_bottom_eV": {"300 K": [0.05, 0.17, 0.39, null], "600 K": [0.08, 0.15, 0.37, null], "900 K": [0.12, 0.15, 0.33, null]}, "conductivity_mass_in_electron_masses": {"300 K": [0.098, 0.14, 0.24, null], "600 K": [0.14, 0.16, 0.25, null], "900 K": [0.2, 0.2, 0.27, null]}, "seebeck_mass_in_electron_masses": {"300 K": [0.074, 0.1, 0.41, null], "600 K": [0.11, 0.14, 0.4, null], "900 K": [0.22, 0.24, 0.42, null]}, "highest_power_factor_over_relaxation_time_1e10_W_per_m_K2_s": {"300 K": 3.8, "600 K": 13, "900 K": 26}, "doping_at_that_power_factor_per_cm3": {"300 K": 1e+20, "600 K": 2e+20, "900 K": 3e+20}, "seebeck_coefficient_at_that_power_factor_microvolt_per_K": {"300 K": -50, "600 K": -78, "900 K": -101}, "with_a_coefficient_of_at_least_100_microvolt_per_K": {"highest_power_factor_over_relaxation_time_1e10_W_per_m_K2_s": {"300 K": 0.85, "600 K": 12}, "doping_at_that_power_factor_per_cm3": {"300 K": 3e+18, "600 K": 1e+20}, "seebeck_coefficient_at_that_power_factor_microvolt_per_K": {"300 K": -101, "600 K": -100}}, "gap_of_these_bands_eV": 0.04}, "ground_state": {"method": "r²SCAN+rVV10", "program": "dft", "energy_above_hull_meV_per_atom": 39, "magnetic_order": "none"}, "notes_on_the_results": {"notes": ["The undoped crystal's own electrons and holes change the coefficient by 10 μV/K or more up to 10¹⁸ per cm³ at 300 K, up to 10¹⁹ at 600 K and up to 10¹⁹ at 900 K, and the second set's often at heavier doping and lower temperature too. Those values hang on the gap, and on giving electrons and holes the same relaxation time. r²SCAN usually makes a gap too narrow. HSE06 gives these bands a gap of 0.32 eV.", "The bands have a gap of 0.04 eV, against a gap of 0.13 eV without spin–orbit coupling. A narrow gap or an overlap can change much with the method, and these results with it.", "Within 0.3 eV of their bottom, the conduction bands have minima at a point near k = (0.03, 0, 0.01) (2 valleys, with one spin) and at the zone-boundary point k = (0.5, 0.5, −0.5) (2 valleys, 0.30 eV higher). Here k is in the reciprocal axes of the conventional cell. Valleys with a barrier of under 15 meV between them count as one. Where the coupling parts the spins, a valley that is named for a point may lie beside it.", "A null Seebeck coefficient at one doping is where the Fermi level would lie over 0.5 eV beyond the gap, which wasn't calculated.", "The highest power factor is sought among the dopings of 10¹⁷ to 10²¹ per cm³ that give the coefficient the carriers' own sign, and leave the Fermi level within 0.5 eV of the gap. At 300 and 600 K its coefficient is under 100 μV/K in size, so the carriers' own conduction of heat would leave a poor thermoelectric.", "The remaining notes are on the crystal's structure and ground state.", "The crystal's relaxation moved far from the starting structure."]}, "run_times": {"this_property": ["r²SCAN single point, 2 runs (8 atoms): 8 s (36 k-points) and 21 s (144 k-points) on 4 vCPUs (AMD EPYC).", "r²SCAN single point with band energies (8 atoms, 96 k-points, bands at 141 k-points): 19 s on 16 vCPUs (AMD EPYC).", "r²SCAN single point with band energies, 2 runs (8 atoms, 96 k-points, bands at 5 k-points): 23 to 25 s each on 4 vCPUs (AMD EPYC).", "r²SCAN+SOC single point with band energies, 4 runs (8 atoms, 75 k-points): from 28 s (bands at 46 k-points) to 1.9 min (bands at 234 k-points) on 16 vCPUs (AMD EPYC), summing to 4.3 min.", "BoltzTraP2, band interpolation and Boltzmann transport (8 atoms, 10 bands, 478 irreducible k-points): 14 s on 4 vCPUs (AMD EPYC).", "BoltzTraP2, band interpolation and search for valleys (8 atoms, 10 bands, 478 irreducible k-points): 11 s on 4 vCPUs (AMD EPYC).", "Together these used 81 vCPU-minutes."]}}